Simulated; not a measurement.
{"formula": "AgZn2GaSe4", "space_group": "I-42m", "property": "point defect", "of": {"defect": "Zn on Ga's site"}, "method": {"name": "r²SCAN supercell at one k-point, searched from several starting structures in PBEsol, corrected for its size, and set against HSE06's band edges", "program": "VASP 6.6.1, with our DFT code for the band edges and the permittivity, and pydefect 0.10.1 for the correction", "known_error": "This sort of defect wasn't checked systematically, but donors' levels deeper than 0.1 eV were 0.4 eV from measured ones on average, and anion vacancies' 0.6 eV, and localised holes were up to 0.8 eV too deep; formation energies were 0.5 eV off for Schottky and Frenkel pairs, nearly all in halides, and a like calculation of neutral oxygen vacancies was 0.8 eV off."}, "notes": ["Charges from +1 to −1 were calculated, in a supercell of 48 atoms whose images lie 10.8 Å apart. There, at one mean-value k-point, away from Γ, VASP relaxed nine defect structures with PBEsol, and then, with r²SCAN, the best at each charge that the defect held. A relaxation stops, often at its first step in the second functional, once it is predicted to gain under 4 meV more in the first or 8 meV in the second, and that gain is counted. One that runs out of steps may have up to 50 meV left. The size correction (after Kumagai and Oba) uses a static permittivity of 10.0 to 10.1 by axis.", "Only the nearest neighbours are listed, so longer bonds may be left out.", "The remaining notes are on the crystal's structure and ground state.", "r²SCAN puts Cu's and Ag's filled d levels too high, so such a compound's gap is typically 0.6 to 1.1 eV too narrow, and can close."], "caution": "Some of these results are doubtful; see the notes after them.", "values": {"host_band_gap_eV": 1.84, "stable_charges": [0, -1], "further_charges_may_be_stable": true, "transition_levels": [{"charges": "0/-1", "above_valence_band_eV": 0.19, "below_conduction_band_eV": 1.65}], "formation_energy_with_fermi_level_at_valence_band_top_eV": {"+1": 1.21, "0": 0.96, "-1": 1.15}, "formation_energy_with_fermi_level_in_mid_gap_eV": 0.23, "growth_for_these_energies": {"favours_the_defect": "most", "chemical_potentials_from_elements_at_0_K_eV": {"Zn": -1.67, "Ga": -1.9}, "in_equilibrium_with": ["the phases into which the crystal would decompose, in its place", "solid ZnSe from the Materials Project", "solid AgGaSe₂ from the Materials Project", "solid AgSe₂ (structure by analogy)", "solid Ag₉GaSe₆ from the Materials Project"]}, "opposite_growth": {"chemical_potentials_from_elements_at_0_K_eV": {"Zn": -1.07, "Ga": -0.91}, "in_equilibrium_with": ["the phases into which the crystal would decompose, in its place", "elemental Ag", "solid ZnSe from the Materials Project", "solid AgGaSe₂ from the Materials Project", "solid ZnGa₂Se₄ from the Materials Project"], "adds_to_formation_energy_eV": 0.4}, "unpaired_electrons": {"0": 1, "-1": 0}}, "structure": {"cell": {"a": 5.823, "c": 11.212}, "sites": [["Ag", "2a", 0, 0, 0], ["Zn", "4d", 0, 0.5, 0.25], ["Ga", "2b", 0, 0, 0.5], ["Se", "8i", 0.2346, 0.2346, 0.3707]], "relaxed_in": "r²SCAN", "starting_structure": "a calculated one from the Materials Project"}, "ground_state": {"method": "r²SCAN", "program": "our DFT code", "energy_above_hull_meV_per_atom": 9, "magnetic_order": "none"}, "notes_on_the_results": {"notes": ["Aligned by the mean electrostatic potential, HSE06's valence-band top lies 0.36 eV below r²SCAN's, and its conduction-band bottom 0.22 eV above r²SCAN's, whose gap is 1.25 eV with the supercell's settings. Unless it is said below, a deep level stays put while those edges move, so its depth changes by that edge's shift.", "At the level (0/−1) the hole is localised on a pair of Se that were 3.85 Å apart, though it is at the point of spreading. Its energy is taken from the orbital that it empties, in the distorted cell with that orbital filled, since r²SCAN would spread it out, and moves with the valence-band top from r²SCAN to HSE06. In our tests holes that spread this far over their neighbours came out 0.2 to 0.3 eV too deep in a cell of the usual size. So this acceptor may really be shallow. It isn't known whether the defect can turn positive, since no starting structure put a second hole into the first one's distortion.", "At a charge of −1, it has 4 Se at 2.42 Å, where Ga had 4 Se at 2.42 Å. At a charge of 0 the defect has the localised hole. It is shared by two Se, which close from 3.85 to 3.44 Å and hold 26% of its orbital each.", "At a charge of +1 it or the atoms near it can rearrange, but the best such structure that was found misses being stable by 0.25 eV where it comes nearest: it has 4 Se at 2.32 to 2.57 Å, where Ga had 4 Se at 2.42 Å, and lies 0.6 Å off the site, and 2 Se atoms have moved 0.7 Å off their sites, and two Se have formed a bond of 2.53 Å.", "These energies put the crystal 9 meV per atom above its competing phases of other formulas, which is within the functional's error, so it is taken as level with them, which narrows the chemical potentials' range or fixes them.", "The following capture's numbers are only for information, and aren't settled, since the carrier is loosely trapped, and in GaN such a one's emission came out 0.8 eV too low. At a charge of 0 the defect can capture an electron from the conduction-band bottom, which frees 1.65 eV. The atoms then move, by 4.9 amu^½ Å in mass-weighted distance, and give 0.51 eV to phonons, so the emission peaks at 1.14 eV. Of that relaxation, 0.08 eV is the correction for the cell's size, mostly for the ions' polarisation beyond it. The motion and its forces are only those within the cell. By the forces that set off that motion, the phonons' mean energy is 18 meV, and so the Huang–Rhys factor is 29. That makes the band 0.23 eV wide at half its height in the cold, and 0.39 eV at 300 K. The two states' parabolas cross 0.63 eV up, which is the classical barrier to capture without light. Any error in HSE06's gap passes into these energies.", "With the Fermi level less than 0.69 eV below the conduction-band bottom its energy is below zero, so it would form until it had pushed the Fermi level back.", "The remaining notes are on the crystal's structure and ground state.", "Learned potentials relaxed some other structures of this formula and put them higher, and DFT didn't calculate them, so one may still be lower."]}, "run_times": {"this_property": ["Our DFT code, r²SCAN single point (8 atoms, 75 k-points): 5 s on 4 vCPUs (Intel Xeon 6975P-C).", "Our DFT code, HSE06 single point (8 atoms, 75 k-points): 35 s on 16 vCPUs (AMD EPYC).", "Our DFT code, r²SCAN single point with band energies (8 atoms, 5×5×5 k-mesh, bands at 4 k-points): 9 s on 4 vCPUs (AMD EPYC).", "Our DFT code, r²SCAN DFPT Γ-point phonons, permittivity and Born charges with their ground state (8 atoms, 147 k-points, 8×8×8 k-mesh for the density and further k-points of its own for the field's response): 74 s on 16 vCPUs (AMD EPYC).", "pydefect, finite-size charge corrections, 11 runs: 2 to 3 s each on 4 vCPUs, summing to 23 s.", "Its runs, timed or not, include those on the perfect crystal, and any on an element, but not those behind its hull of competing phases."]}}